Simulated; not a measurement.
{"formula": "V3Se4", "space_group": "C2/m", "property": "phonon-limited electrical resistivity", "method": {"name": "An attempt at harmonic phonons and their coupling to each spin's electrons by linear response in PBEsol, without spin–orbit coupling, and then at the Boltzmann equation with the spins held as they came out, whose result our own script scales to the converged plasma energies", "program": "dft"}, "notes": ["Magnons and disorder of the spins are left out. They add to the resistivity and mix the two spins' currents, the more so the nearer the ordering temperature is, which isn't calculated here.", "These numbers are for spins that are held in order, which can itself make directions differ. If the real crystal orders only below 300 K, or not at all, then at 300 K its current isn't polarised, and any disordered moments may scatter more than the phonons do.", "It's in PBEsol since the DFT code's linear response in r²SCAN doesn't take magnets.", "The remaining notes are on the crystal's structure and ground state.", "r²SCAN can give a metal moments that are too large, or that the real one lacks, and can choose the wrong order.", "r²SCAN's large moments on V made several metals' volumes over 5% too large in our tests."], "caution": "Some of these results are doubtful; see the notes after them.", "structure": {"cell": {"a": 13.303, "b": 3.601, "c": 6.352, "beta": 116.88}, "sites": [["V", "2a", 0, 0, 0], ["V", "4i", 0.2571, 0, 0.2914], ["Se", "4i", 0.1146, 0, 0.4479], ["Se", "4i", 0.3647, 0, 0.0257]], "relaxed_in": "r²SCAN", "starting_structure": "a measured one from the Crystallography Open Database"}, "values": {"resistivity_300K_microohm_cm": null}, "ground_state": {"method": "r²SCAN", "program": "dft", "energy_above_hull_meV_per_atom": 0, "magnetic_order": "antiferromagnetic"}, "notes_on_the_results": {"notes": ["No value is given. PBEsol loses or turns 72% of its moments, so the response would be of another state than the ground state's. Either state may be the real one.", "It is a semimetal or a poor metal, with a plasma energy of 1.42 eV and 0.63 states per eV per atom in PBEsol for both spins together, whose few or slow carriers depend too much on the functional and the mesh. The run's numbers follow all the same. They may be far off.", "The DFT code relaxed the crystal again in PBEsol, starting from the ground state's magnetic order, where its volume is 12.2% smaller, its cell's proportions change by 8% and its atoms move by up to 0.20 Å. The moments within its atoms' spheres are 73% below the ground state's. Linear response gave its harmonic phonons and their coupling to each spin's electrons, on a mesh that stands for a supercell 12 Å wide.", "With the spins held as they came out, the Boltzmann equation gives a perfect crystal 309 μΩ cm from phonons at 300 K, as the inverse of its mean conductivity. Its principal values are 243, 273 and 520. The mean free path, weighted by the current, is 1.63 nm. That is so short that a real crystal's resistivity would begin to saturate.", "Carriers, in PBEsol: those of each spin have a plasma energy of 1.00 eV and 0.32 states per eV per atom, with λ = 0.58 and λ_tr = 0.62. λ_tr counts each collision by how much it turns the current.", "The two spins conduct alike along every direction, so the current isn't polarised.", "By Drude's formula, the resistivity is scaled from the plasma energies on the Fermi surface's mesh to the converged ones. On half as many points along each axis of that mesh, it differs by up to 5%. For any spin that carries much of the current, the full mesh's density of states is within 3% of the converged one. The phonons' own mesh wasn't refined. At q = (0.75, −0.25, 0), q = (1, 0, 0), q = (1, 0, −0.5) and q = (−0.75, 0.25, 0.5) in the reciprocal axes of the cell that is given, where a distortion would double the magnetic cell, the phonons are merely interpolated, so an instability there could be missed.", "The remaining notes are on the crystal's structure and ground state.", "Its volume ends 6% larger than in the measured structure from which it began, which is beyond the usual error.", "In its magnetic order, a distortion strains the crystal by up to 1.1% and shifts atoms by up to 0.04 Å, which is averaged out in the structure that is given.", "The ground state's bands, in r²SCAN, touch or overlap only slightly, and that functional can close a real gap."], "on_the_method": {"known_error": "It leaves out magnons and disorder of the spins, and in our tests it gave 0.24 to 0.79 times the measured resistivities of seven magnets that are ordered at 300 K, and Fe's current a polarisation of 21%, against 77% measured in a film (arXiv:2412.20531). Those runs had passed the checks that this one failed."}}, "run_times": {"this_property": ["PBEsol single point (14 atoms, 48 k-points, spin-polarised): 13 s on 4 vCPUs (AMD EPYC).", "PBEsol single point (14 atoms, 392 k-points, spin-polarised): 32 s on 16 vCPUs (AMD EPYC).", "PBEsol relaxation, 2 runs (14 atoms, 180 k-points, spin-polarised): 27 s (9 steps) and 27 s (5 steps) on 16 vCPUs (AMD EPYC).", "PBEsol DFPT electron–phonon coupling with its ground state and Boltzmann resistivity (14 atoms, 216 k-points, 8-point q-mesh, 4,096-point fine k- and q-mesh, spin-polarised): 10 h on 60 vCPUs (Intel Xeon).", "Together these used 620 vCPU-hours."]}}